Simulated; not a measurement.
{"material": "amorphous SiO₂/largely crystalline HfO₂ with an oxide layer of 50% Po and 50% Zr", "family": "dipole layers between amorphous silica and largely crystalline hafnia", "design": {"dopant": "Zr", "codopant": "Po", "share": 50}, "added_cations_1e14_per_cm2": {"Po": 3.63, "Zr": 3.63}, "method": "Learned potentials made this structure. NEP89 quenched the two films, and PET-MAD relaxed them, and then, with every mass set to 25 u, melted the middle of the stack at 5000 K, held it at 3200 K for 4.5 ps, cooled it to 1400 K in 9 ps and then to 100 K, and relaxed it. r²SCAN at 500 eV (PAW, Γ point, dipole correction) then relaxed it for up to 12 steps, towards 0.12 eV/Å. Atoms tagged 0 stayed where the potentials put them, and those tagged 2 moved as one body. The undoped stacks' and crystalline oxides' values were calculated beforehand in the DFT code, with the same PAW files. A threshold shift is the vacuum step of a blank, which is the same stack with a layer of HfO₂, less this stack's.", "check_against_measurements": "This method missed its check: for six elements, differences between mean shifts were 0.32 V off, where 0.25 was allowed and predicting no change gives 0.44. That supports a large change's direction, and not its size. The other quantities are unchecked. No measured shift was compared for Po. No measured shift was compared for Zr.", "limits": "There is no silicon channel, gate metal or fixed charge, and the layer was put at the interface by hand. The potentials have no explicit long-range electrostatics. PET-MAD's energies favour large dipoles more than r²SCAN's do, so it probably exaggerates differences between layers. The slab's free faces can set its gap. The melt's height is fixed by an assumed volume for each oxide, which the added thickness mostly repeats.", "note": "This is one small glass. Its step scatters from glass to glass by 0.6 to 1.2 V, depending on the layer, so only the mean of many is a prediction. A state's shares are as the DFT code divides it among the atoms, and another division would give other shares.", "zero_of_the_shifts": "The blank only adds HfO₂ to HfO₂, which should shift nothing, yet its vacuum step lies 0.26 ± 0.05 V from that of the stack with no layer, for an unknown cause. So the zero of these shifts is unsure by about that much, and those from the blank were mostly more negative than the measured ones.", "threshold_shift_of_all_cells_V": {"mean": -0.656, "standard_error": 0.065, "cells": 125, "mean_from_the_stack_with_no_layer": -0.385}, "r2SCAN": {"vacuum_step_hafnia_less_silica_eV": -0.728, "slab_gap_eV": 2.935, "highest_filled_state_shares": {"O": 0.95, "Si": 0.0, "Hf": 0.03, "Po": 0.01, "Zr": 0.01}, "lowest_empty_state_shares": {"O": 0.47, "Si": 0.02, "Hf": 0.0, "Po": 0.47, "Zr": 0.04}, "threshold_shift_V": -0.687, "largest_force_left_eV_per_angstrom": 0.084, "dopants": {"Po": {"effective_coordination_number": 4.17, "oxygen_bond_angstrom": 2.103, "share_of_its_oxygens_on_Si": 0.36, "share_of_its_oxygens_on_Hf": 0.29}, "Zr": {"effective_coordination_number": 5.46, "oxygen_bond_angstrom": 2.089, "share_of_its_oxygens_on_Si": 0.21, "share_of_its_oxygens_on_Hf": 0.53}}, "Si_O_Si_bridges": 42, "oxygens_on_one_Si": 12, "O_O_bonds": 0}, "structure_from_the_learned_potentials": {"cell_angstrom": [10.5, 10.5, 29.0], "elements": "O O O O O Si Si O Si Si Si O Si Si O O O Si O Si Si O O Si Si Si O O O O O Si O O O O O O O O Si O O O Si O O O O O O O O Si O O O Si Si O Si Si Si O Si O Si O O O O O Hf O O O Hf O Hf O O O O O O O Hf O O O Hf Hf O O O O Hf O O O O O O Hf Hf O Hf O Hf O O Hf O O Hf Hf O O Hf O Hf O Hf O Hf O Hf O O Hf O Hf O O Hf O O O O O O O Hf Hf Po O O O Zr Zr O O O O O O Zr O O O Po O Po O Po O O Zr", "tags": "101011000000111100101101001100010011001110100001010111001011010010110110211222221212112212212221212111111112222111222112211211122212121221211211111111111111111111111111", "positions_angstrom": [[10.066, 7.302, 10.7], [6.463, 9.793, 5.223], [8.422, 5.83, 12.221], [7.145, 3.904, 5.604], [2.554, 2.602, 10.009], [9.347, 0.74, 8.984], [5.062, 9.721, 6.061], [4.737, 3.018, 6.147], [2.286, 0.317, 6.14], [1.471, 7.931, 7.409], [6.609, 5.971, 8.496], [3.157, 4.156, 7.877], [2.267, 5.253, 12.056], [9.814, 5.826, 11.356], [1.292, 8.2, 9.023], [2.946, 4.145, 13.029], [5.326, 6.929, 8.121], [5.747, 4.28, 6.338], [3.017, 6.652, 12.376], [3.699, 2.698, 7.336], [0.338, 8.67, 10.254], [6.83, 6.11, 10.103], [3.79, 0.089, 5.504], [7.1, 6.628, 11.636], [8.681, 3.822, 6.171], [6.807, 9.943, 8.49], [9.891, 9.913, 9.742], [4.528, 8.699, 11.941], [4.597, 8.189, 5.951], [6.177, 4.528, 7.889], [0.676, 4.201, 8.515], [4.101, 1.959, 10.099], [8.748, 3.639, 7.791], [8.982, 10.395, 5.284], [0.624, 5.426, 12.252], [7.551, 8.178, 11.824], [1.889, 9.407, 6.852], [8.011, 6.479, 7.775], [9.77, 2.147, 9.704], [7.71, 0.695, 9.015], [2.176, 4.036, 9.21], [4.516, 2.015, 8.555], [3.874, 6.093, 20.017], [9.978, 0.842, 7.5], [9.97, 1.032, 5.884], [5.452, 10.163, 7.6], [8.366, 7.775, 5.461], [4.073, 0.374, 10.571], [2.732, 6.909, 7.157], [5.37, 3.086, 16.141], [0.962, 0.732, 5.276], [4.364, 7.645, 14.443], [5.157, 2.762, 10.998], [4.394, 7.338, 12.845], [9.45, 2.54, 5.524], [2.49, 1.681, 7.014], [5.723, 6.432, 12.506], [7.912, 9.303, 5.802], [5.25, 9.805, 11.011], [6.103, 9.21, 9.757], [9.066, 6.73, 6.515], [7.357, 7.698, 16.608], [4.341, 6.862, 6.812], [4.889, 5.607, 5.907], [3.377, 7.781, 15.797], [9.337, 5.275, 5.834], [9.749, 3.659, 9.065], [6.379, 0.054, 11.898], [0.046, 7.358, 6.846], [2.402, 5.092, 10.412], [9.43, 4.69, 10.253], [7.828, 9.237, 7.435], [9.452, 9.467, 22.237], [1.314, 9.452, 20.056], [1.381, 5.923, 19.889], [0.064, 0.717, 21.958], [6.783, 7.716, 23.328], [5.632, 2.467, 23.768], [4.192, 2.465, 22.248], [2.824, 9.458, 23.71], [9.086, 9.369, 20.112], [0.379, 5.967, 23.773], [4.869, 1.621, 13.415], [5.632, 5.97, 23.768], [6.442, 9.037, 16.479], [9.203, 0.745, 18.242], [6.784, 4.217, 23.333], [2.822, 5.961, 23.721], [3.831, 9.432, 19.84], [0.065, 4.215, 21.961], [9.449, 2.467, 22.24], [2.394, 7.696, 19.697], [2.786, 0.715, 21.762], [5.312, 4.215, 21.952], [2.823, 2.457, 23.726], [1.157, 4.208, 18.034], [9.45, 5.967, 22.236], [3.929, 2.382, 20.116], [0.38, 2.464, 23.777], [8.431, 2.321, 15.829], [6.588, 9.672, 19.807], [7.734, 0.765, 13.958], [5.64, 7.81, 18.673], [5.186, 2.533, 18.408], [10.448, 5.81, 18.289], [6.379, 0.906, 18.005], [10.35, 9.481, 18.529], [5.313, 7.713, 21.942], [4.195, 5.963, 22.247], [2.789, 7.703, 21.762], [8.071, 2.47, 23.705], [7.431, 7.792, 19.74], [3.932, 4.18, 18.238], [0.902, 7.738, 18.219], [1.532, 7.712, 23.347], [1.53, 4.212, 23.353], [8.04, 4.217, 21.748], [6.56, 6.303, 16.743], [4.233, 3.206, 14.358], [8.039, 0.721, 21.748], [6.78, 0.717, 23.331], [9.176, 5.976, 19.982], [2.578, 0.665, 19.678], [8.071, 9.467, 23.698], [2.497, 4.202, 19.623], [1.393, 2.404, 19.731], [7.746, 0.828, 19.63], [2.787, 4.204, 21.769], [0.381, 9.464, 23.775], [4.196, 9.463, 22.239], [9.208, 2.515, 20.099], [1.532, 0.713, 23.349], [3.747, 6.764, 17.006], [0.068, 7.717, 21.953], [7.864, 4.229, 19.641], [5.632, 9.467, 23.761], [8.072, 5.971, 23.7], [1.279, 0.451, 18.112], [8.042, 7.715, 21.746], [6.532, 4.114, 18.017], [6.255, 3.792, 13.867], [5.31, 0.717, 21.946], [10.453, 2.454, 18.239], [5.172, 5.874, 18.265], [7.241, 3.963, 15.866], [10.397, 1.418, 13.169], [9.153, 4.099, 18.053], [1.62, 10.272, 14.417], [9.626, 0.825, 15.036], [2.262, 0.586, 16.267], [6.627, 5.875, 19.83], [2.995, 2.133, 15.387], [3.522, 9.299, 16.479], [3.777, 0.944, 17.933], [8.4, 7.912, 17.92], [8.192, 7.629, 15.2], [5.241, 9.71, 18.046], [1.876, 7.59, 15.225], [6.617, 2.539, 19.927], [10.097, 6.285, 16.378], [7.398, 9.182, 13.701], [9.439, 9.329, 13.886], [6.607, 2.102, 12.478], [1.106, 9.28, 11.572], [1.585, 0.548, 12.573], [0.458, 1.784, 16.238], [10.265, 9.602, 16.366], [10.412, 7.892, 15.338]]}, "structure_after_r2SCAN": {"cell_angstrom": [10.5, 10.5, 29.0], "elements": "O O O O O Si Si O Si Si Si O Si Si O O O Si O Si Si O O Si Si Si O O O O O Si O O O O O O O O Si O O O Si O O O O O O O O Si O O O Si Si O Si Si Si O Si O Si O O O O O Hf O O O Hf O Hf O O O O O O O Hf O O O Hf Hf O O O O Hf O O O O O O Hf Hf O Hf O Hf O O Hf O O Hf Hf O O Hf O Hf O Hf O Hf O Hf O O Hf O Hf O O Hf O O O O O O O Hf Hf Po O O O Zr Zr O O O O O O Zr O O O Po O Po O Po O O Zr", "tags": "101011000000111100101101001100010011001110100001010111001011010010110110211222221212112212212221212111111112222111222112211211122212121221211211111111111111111111111111", "positions_angstrom": [[9.938, 7.348, 10.601], [6.463, 9.793, 5.223], [8.354, 5.89, 12.191], [7.145, 3.904, 5.604], [2.557, 2.708, 10.028], [9.307, 0.77, 8.962], [5.062, 9.721, 6.061], [4.737, 3.018, 6.147], [2.286, 0.317, 6.14], [1.471, 7.931, 7.409], [6.609, 5.971, 8.496], [3.157, 4.156, 7.877], [2.212, 5.48, 11.888], [9.724, 5.888, 11.294], [1.263, 8.214, 9.008], [2.945, 4.376, 12.784], [5.326, 6.929, 8.121], [5.747, 4.28, 6.338], [2.922, 6.906, 12.18], [3.699, 2.698, 7.336], [0.262, 8.69, 10.195], [6.793, 6.086, 10.098], [3.79, 0.089, 5.504], [7.013, 6.676, 11.614], [8.681, 3.822, 6.171], [6.807, 9.943, 8.49], [9.811, 9.923, 9.689], [4.579, 8.894, 12.004], [4.597, 8.189, 5.951], [6.177, 4.528, 7.889], [0.676, 4.201, 8.515], [4.109, 2.073, 10.098], [8.748, 3.639, 7.791], [8.982, 10.395, 5.284], [0.578, 5.558, 12.14], [7.442, 8.219, 11.738], [1.889, 9.407, 6.852], [8.011, 6.479, 7.775], [9.767, 2.157, 9.7], [7.672, 0.74, 8.966], [2.172, 4.101, 9.185], [4.516, 2.015, 8.555], [3.707, 6.38, 19.601], [9.978, 0.842, 7.5], [9.97, 1.032, 5.884], [5.452, 10.163, 7.6], [8.366, 7.775, 5.461], [4.063, 0.498, 10.587], [2.732, 6.909, 7.157], [5.344, 3.396, 15.768], [0.962, 0.732, 5.276], [4.19, 7.68, 14.384], [5.166, 2.954, 10.904], [4.303, 7.479, 12.776], [9.45, 2.54, 5.524], [2.49, 1.681, 7.014], [5.603, 6.526, 12.453], [7.912, 9.303, 5.802], [5.255, 9.93, 10.963], [6.046, 9.222, 9.726], [9.066, 6.73, 6.515], [7.091, 7.906, 16.194], [4.341, 6.862, 6.812], [4.889, 5.607, 5.907], [3.131, 8.099, 15.607], [9.337, 5.275, 5.834], [9.747, 3.671, 9.06], [6.476, 0.22, 11.669], [0.046, 7.358, 6.846], [2.362, 5.273, 10.264], [9.375, 4.708, 10.225], [7.828, 9.237, 7.435], [9.268, 9.783, 21.767], [1.195, 9.728, 19.581], [1.218, 6.259, 19.377], [-0.119, 1.033, 21.487], [6.6, 8.033, 22.858], [5.449, 2.783, 23.297], [4.009, 2.781, 21.777], [2.64, 9.774, 23.24], [8.911, 9.671, 19.623], [0.196, 6.283, 23.303], [4.931, 1.751, 13.21], [5.449, 6.286, 23.297], [6.326, 9.335, 16.017], [9.068, 1.071, 17.772], [6.601, 4.534, 22.863], [2.639, 6.278, 23.251], [3.704, 9.757, 19.331], [-0.118, 4.531, 21.49], [9.266, 2.783, 21.77], [2.277, 7.976, 19.125], [2.603, 1.031, 21.292], [5.129, 4.531, 21.481], [2.64, 2.774, 23.256], [0.963, 4.546, 17.566], [9.267, 6.283, 21.766], [3.747, 2.718, 19.64], [0.197, 2.78, 23.307], [8.413, 2.735, 15.568], [6.438, 9.998, 19.326], [7.555, 1.021, 13.876], [5.547, 8.123, 18.177], [5.04, 2.858, 17.956], [10.249, 6.147, 17.837], [6.25, 1.238, 17.534], [10.235, 9.828, 18.112], [5.13, 8.029, 21.472], [4.012, 6.279, 21.776], [2.606, 8.019, 21.291], [7.888, 2.787, 23.235], [7.279, 8.1, 19.3], [3.758, 4.508, 17.76], [0.651, 8.061, 17.705], [1.349, 8.028, 22.876], [1.347, 4.528, 22.883], [7.857, 4.533, 21.278], [6.156, 6.579, 16.206], [4.279, 3.416, 13.994], [7.856, 1.037, 21.278], [6.597, 1.034, 22.86], [8.992, 6.297, 19.541], [2.434, 0.978, 19.221], [7.888, 9.784, 23.228], [2.313, 4.506, 19.15], [1.217, 2.707, 19.215], [7.597, 1.154, 19.16], [2.604, 4.521, 21.299], [0.198, 9.781, 23.304], [4.013, 9.779, 21.769], [9.035, 2.85, 19.61], [1.349, 1.029, 22.878], [3.298, 7.302, 17.046], [-0.115, 8.034, 21.482], [7.694, 4.55, 19.22], [5.449, 9.783, 23.29], [7.889, 6.287, 23.23], [1.172, 0.721, 17.643], [7.859, 8.031, 21.275], [6.37, 4.482, 17.621], [6.334, 4.006, 13.526], [5.127, 1.033, 21.475], [10.27, 2.819, 17.741], [5.001, 6.18, 17.928], [7.202, 4.332, 15.551], [10.144, 1.616, 12.854], [8.944, 4.461, 17.592], [1.528, 10.562, 14.079], [9.441, 1.103, 14.794], [2.197, 0.944, 15.861], [6.43, 6.197, 19.434], [2.952, 2.481, 15.014], [3.425, 9.656, 16.062], [3.659, 1.28, 17.494], [8.178, 7.988, 17.455], [7.974, 7.79, 14.809], [5.112, 10.045, 17.615], [1.682, 7.933, 14.938], [6.449, 2.847, 19.476], [9.926, 6.459, 15.874], [7.251, 9.391, 13.49], [9.272, 9.571, 13.55], [6.68, 2.27, 12.313], [1.02, 9.336, 11.491], [1.309, 0.744, 12.255], [0.39, 2.1, 15.807], [9.987, 9.889, 15.99], [10.21, 8.149, 14.993]]}, "run_times": ["melt and quench of 2 cells with the learned potential PET-MAD, 64 runs (168 atoms): 2,238 to 5,325 s each on 4 vCPUs (AMD EPYC, Intel Xeon).", "r²SCAN relaxation, 127 runs (168 atoms): 553 to 5,381 s each on 16 vCPUs (AMD EPYC, Intel Xeon).", "HSE06 single point, 4 runs (168 atoms): 785 to 1,457 s each on 16 vCPUs (AMD EPYC, Intel Xeon)."]}